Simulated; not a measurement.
{"formula": "AgAsS2", "space_group": "C2/c", "property": "refractive index and optical absorption", "method": {"name": "r²SCAN by independent particles, moved to HSE06's gap, without excitons, local fields, phonons or spin–orbit coupling", "program": "dft", "known_error": "In our tests on 54 crystals with direct gaps over 1.2 eV, it missed the refractive index measured below the gap by 3% on average, while Abbe numbers were about a quarter too high, and absorption near the edge was often only half the measured."}, "notes": ["The onsets share the error of HSE06's gap. In our tests on 80 compounds of Cu or Ag, HSE06 missed the measured gap by 0.35 eV on average, and was usually too narrow.", "The remaining notes are on the crystal's structure and ground state.", "A crystal with this formula and space group has been made, but this one began from another, predicted structure, and needn't have the same arrangement of atoms.", "r²SCAN puts Cu's and Ag's filled d levels too high, so such a compound's gap is typically 0.6 to 1.1 eV too narrow, and can close."], "structure": {"cell": {"a": 12.725, "b": 4.518, "c": 12.698, "beta": 93.53}, "sites": [["Ag", "4a", 0, 0, 0], ["Ag", "4e", 0, 0.421, 0.25], ["As", "8f", 0.2309, 0.067, 0.8612], ["S", "8f", 0.1012, 0.36, 0.9116], ["S", "8f", 0.1548, 0.077, 0.198]], "relaxed_in": "r²SCAN", "starting_structure": "a calculated one from the Open Quantum Materials Database"}, "values": {"refractive_index_at_long_wavelengths": 2.72, "electronic_permittivity": 7.4, "refractive_index_at_589_nm": 3.02, "refractive_index_at_589_nm_by_polarisation": {"along b": 2.93, "along a": 3.01, "perpendicular to the ab plane": 3.12}, "birefringence_at_long_wavelengths": 0.13, "birefringence_at_589_nm": 0.187, "abbe_number": null, "onset_of_direct_absorption_at_1_per_μm_eV": 2.54, "onset_above_band_gap_eV": 0.12, "onset_of_direct_absorption_at_10_per_μm_eV": 2.76, "direct_absorption_at_589_nm_per_μm": 0, "efficiency_of_an_ideal_solar_cell_0.5_μm_thick_by_direct_absorption_percent": 11.1}, "measured": ["Measured on AgAsS2 (smithite, C2/c): refractive index 3.27 (at 589 nm, single value for biaxial crystal).", "Measured on AgAsS2 (trechmannite, R-3): refractive index 2.6 (single crystal, at 589 nm, in the basal plane).", "Measured on AgAsS2 (smithite, C2/c): refractive index 3.27 (at 589 nm, uncertainty 0.09, strongly birefringent).", "Measured on AgAsS2 (trechmannite, R-3): size of the birefringence 0.05 (at 589 nm)."], "ground_state": {"method": "r²SCAN", "program": "dft", "energy_above_hull_meV_per_atom": 0, "magnetic_order": "none"}, "notes_on_the_results": {"notes": ["Every transition is moved up by 0.60 eV, which makes the least direct gap 2.51 eV, as in HSE06. The band gap in HSE06 is 2.42 eV, and without phonons nothing is absorbed between the two.", "The transition across r²SCAN's least direct gap, at Γ, is weak: its Kane energy 2|p|²/m is 0.64 eV, as a mean over polarisations. The first transition at that point whose mean Kane energy is 1 eV or more lies 0.83 eV higher.", "Some polarisation reaches 1 per μm at 2.51 eV, and at 2.70 eV all of them do, a spread of 0.18 eV. The first polarisation lies along b and the last at 18° from a, 90° apart.", "Up to 10 eV, the mean ε₂, smoothed by 0.1 eV, has a peak of 9.8 at 4.5 eV.", "The mean index rises by 0.4563 from 656 to 486 nm, for an Abbe number of 4.4, which doesn't count, since the crystal absorbs at or near those wavelengths.", "Sunlight (AM1.5G) offers 7.2 mA/cm² above the band gap of 2.42 eV, of which a film 500 nm thick on a mirror, with no reflection at its front, absorbs 5.7 by direct transitions. With only the radiative loss of a perfect absorber with that gap, a film's efficiency would be 11.1%."]}, "run_times": {"this_property": ["HSE06 single point with band energies (16 atoms, 24 k-points, bands at 8 k-points): 30 s on 16 vCPUs (AMD EPYC).", "r²SCAN single point with independent-particle optics (16 atoms, 48 k-points, 24-point k-mesh for the optics, 160 bands, k·p interpolation between the k-points): 80 s on 4 vCPUs (AMD EPYC).", "r²SCAN single point with independent-particle optics (16 atoms, 48 k-points, 1 k-point for the optics, 28 empty bands): 24 s on 4 vCPUs (AMD EPYC).", "Together these used 15 vCPU-minutes."]}}